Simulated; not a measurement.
{"material": "amorphous Ge₁₀P₅Se₇₈Te₇", "nominal_atomic_percent": {"Ge": 10.0, "P": 5.0, "Se": 78.0, "Te": 7.0}, "how_its_cells_were_made": "A learned potential (a NEP) cooled 6 melts of about 100 atoms (starting temperature 1200 K) at 0.7 K/ps, under 0.3 GPa, and another, PET-MAD, annealed them. VASP, in r²SCAN+rVV10 without spin, then relaxed each glass's atoms and volume at 0 K. The melts were cooled under a load, which was chosen to bring six trial glasses near their measured densities. So fast a quench leaves more disorder than a real glass has, and the composition may really crystallise or unmix.", "cell": "Number 3 of 6. One cell's values scatter about the glass's.", "atoms_in_the_cell": {"Ge": 10, "P": 4, "Se": 77, "Te": 7}, "structure": {"method": "A learned potential's quench, last relaxed in r²SCAN+rVV10 by our DFT code.", "cubic_cell_side_angstrom": 14.472, "positions_angstrom": {"Ge": [[9.09, 3.92, 3.75], [9.67, 0.04, 12.86], [11.5, 10.87, 8.1], [7.94, 7.19, 8.13], [9.04, 12.24, 10.11], [10.75, 6.12, 6.13], [13.67, 5.56, 11.09], [4.59, 8.29, 7.65], [14.03, 2.94, 12.72], [13.36, 4.02, 7.63]], "P": [[0.2, 8.37, 13.06], [7.9, 5.99, 11.46], [0.41, 11.87, 5.17], [2.07, 0.52, 3.83]], "Se": [[2.7, 5.13, 7.25], [5.5, 11.12, 4.73], [7.65, 4.81, 8.05], [6.69, 1.29, 9.2], [7.45, 13.07, 6.93], [6.57, 10.91, 2.71], [10.13, 10.29, 6.22], [11.66, 0.01, 11.52], [5.36, 5.16, 4.47], [0.09, 10.08, 4.14], [2.45, 1.17, 8.6], [1.01, 4.78, 12.47], [13.49, 1.98, 8.84], [10.09, 12.3, 5.02], [7.06, 7.73, 10.27], [8.36, 1.98, 12.57], [4.35, 6.1, 8.59], [0.18, 3.96, 5.64], [4.31, 9.87, 9.48], [6.74, 8.53, 6.61], [5.01, 0.18, 12.2], [0.72, 0.99, 11.96], [11.84, 12.36, 3.45], [10.0, 6.7, 12.08], [5.31, 11.11, 13.26], [13.56, 9.68, 7.91], [10.56, 10.44, 10.24], [3.86, 2.06, 11.56], [11.56, 4.84, 1.74], [1.03, 4.74, 2.04], [4.04, 9.28, 4.13], [6.57, 5.29, 12.9], [14.43, 11.82, 11.35], [14.02, 6.01, 8.79], [13.06, 7.84, 11.54], [0.48, 0.9, 7.33], [11.34, 3.23, 3.45], [3.51, 7.1, 11.67], [3.29, 4.49, 1.31], [8.72, 0.52, 4.61], [9.66, 9.48, 14.31], [5.79, 8.9, 14.03], [8.31, 12.62, 12.33], [2.88, 8.99, 6.11], [7.99, 8.98, 3.07], [7.13, 11.64, 8.81], [0.34, 11.61, 7.49], [9.98, 3.87, 0.28], [4.3, 6.15, 2.55], [7.51, 0.18, 2.53], [3.9, 3.8, 5.63], [8.8, 12.97, 1.61], [4.24, 0.97, 3.89], [8.03, 4.16, 1.62], [5.44, 3.04, 9.94], [12.14, 3.78, 11.53], [10.29, 7.63, 7.95], [1.91, 14.22, 1.71], [8.88, 6.12, 4.67], [10.13, 14.11, 9.02], [9.76, 7.06, 14.33], [2.28, 12.63, 11.43], [11.05, 3.97, 7.11], [8.98, 4.61, 9.95], [10.52, 14.28, 0.62], [13.51, 13.59, 4.47], [7.78, 2.55, 5.2], [13.24, 2.01, 0.31], [3.41, 11.71, 14.44], [14.15, 10.62, 13.33], [12.18, 13.16, 8.21], [12.36, 6.93, 4.58], [2.45, 8.79, 10.42], [10.03, 9.62, 2.13], [3.68, 7.94, 13.86], [2.37, 13.0, 5.16], [13.46, 7.89, 0.47]], "Te": [[13.49, 14.25, 13.46], [6.41, 1.09, 14.12], [5.58, 0.3, 7.02], [3.15, 13.22, 9.12], [0.76, 7.26, 2.15], [0.18, 6.53, 5.63], [4.4, 13.52, 1.65]]}}, "density": {"method": "The volume that VASP's r²SCAN+rVV10 gave after the learned potential's quench.", "known_error": "It was about 4% under the measured density in 32 chalcogenide glasses and films.", "g_per_cm3": 4.29}, "thermal_conductivity": {"method": "Calculated by the harmonic theory of Allen and Feldman, in r²SCAN+rVV10 without spin, by our plane-wave PAW DFT code. That relaxed the cell's atoms again at its volume, to 0.003 eV/Å, and found its force constants by perturbation theory, at 300 eV and Γ. They were interpolated to 4×4×4 wavevectors, with the long-ranged forces of the Born charges. A mode's diffusivity sums its couplings to the others by the heat flux, and we gave that sum's delta function a Gaussian's standard deviation of 0.37 meV, which is four spacings of the lower half of the modes. The modes have Bose–Einstein statistics, and the structure is frozen at every temperature. Anharmonicity, the long free paths of sound waves, any electrons' heat and a film's interfaces are left out.", "known_error": "It usually reads low, and it failed its check on changes. For about 35 chalcogenide glasses and films at room temperature, it gave a median of about 0.75 of the measured value, and 0.6 to 1.15 for eight in ten. Most bulk selenides read about 0.7, as did Ge₂Sb₂Te₅, the best-measured film, while one laboratory's films and two Te-rich glasses mostly read high. It followed the changes among bulk Ge–Ga–Se glasses, but among like tellurides it did worse than assuming none. Other temperatures are unchecked, and many such glasses soften or crystallise below 600 K.", "at_300_k_w_per_m_k": 0.121, "along_x_y_and_z_at_300_k_w_per_m_k": [0.123, 0.11, 0.131], "by_temperature_w_per_m_k": {"100 K": 0.112, "150 K": 0.117, "200 K": 0.12, "250 K": 0.121, "300 K": 0.121, "400 K": 0.122, "500 K": 0.122, "600 K": 0.122}}, "dielectric_response": {"method": "Perturbation theory in r²SCAN+rVV10 by our DFT code, on one shifted k-point, with the ions' part from the harmonic modes at Γ. One soft mode can dominate that part in a cell.", "known_error": "These weren't checked against measurements, and defect levels in a quenched cell's gap can inflate them. In 99 chalcogenide cells the electronic constant was a median 6% above that of a method in VASP, and the static one 9%.", "electronic_dielectric_constant": 7.49, "static_dielectric_constant": 11.6, "mean_born_charges_e": {"Ge": 2.37, "P": 1.77, "Se": -0.51, "Te": 1.19}}, "run_times": ["r²SCAN+rVV10 relaxation, perturbation theory with a field and Allen–Feldman sums in our DFT code (98 atoms): 1,224 s on 16 vCPUs (AMD EPYC)."]}